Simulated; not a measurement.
{"formula": "Ti5NbPt2", "space_group": "P-4m2", "property": "surface energy and work function", "of": {"face": "(0 0 1)", "termination": "half a plane of Ti, with Ti2Pt at 1.24 Å beneath it as cut"}, "method": {"name": "r²SCAN on a slab", "program": "dft", "known_error": "In our r²SCAN tests on four faces of Fe and Ni, work functions were 0.25 to 1.0 eV too low, and Fe's mean surface energy matched measurement; other magnets' are untested."}, "notes": ["The slab was started in the crystal's magnetic order, and no other was tried at the face.", "The surface stress is rough: in our test on one face of a metal, it went from 0.8 to 1.9 N/m with the mesh and the thickness.", "The moments are sizes, for each element's outermost atoms, however deep those lie. Each is within a sphere whose radius is about 0.4 of its atom's shortest bond, so a change in that bond at the face changes the value by that alone.", "The cut leaves half of one plane on each side, and a face that ends in a whole plane can have very different values.", "The cut breaks 30.9 Ti–Ti (3.04 to 3.10 Å), 23.2 Ti–Pt (2.79 to 2.84 Å) and 3.9 Ti–Nb (2.50 Å) bonds per nm², for the two new faces together.", "The slab is bare and stoichiometric. A learned potential (PET-OMat) chose its cut and starting positions, from which r²SCAN relaxed it. A reconstruction may have been missed, and no other thickness was tried.", "The values leave out spin–orbit coupling."], "caution": "Some of these results are doubtful; see the notes after them.", "values": {"surface_energy_J_per_m2": 2.41, "work_function_eV": 3.78, "tensile_surface_stress_averaged_over_directions_N_per_m": 2.6, "outer_atoms_move_out_from_slab_middle_A": {"Ti": -0.08}, "moment_within_spheres_of_topmost_atoms_μB": {"Ti": 0.57}, "their_moment_within_spheres_in_the_crystal_μB": {"Ti": 0.0}}, "structure": {"cell": {"a": 5.087, "c": 4.991}, "sites": [["Ti", "1a", 0, 0, 0], ["Ti", "4k", 0.2508, 0.5, 0.2463], ["Nb", "1d", 0, 0, 0.5], ["Pt", "2g", 0, 0.5, 0.7491]], "relaxed_in": "r²SCAN", "starting_structure": "a calculated one from the Open Quantum Materials Database", "slab": {"atoms": 48, "thickness_A": 15.0, "surface_cell": {"a": 7.19, "b": 7.19, "gamma": 90.0}}}, "ground_state": {"method": "r²SCAN", "program": "dft", "energy_above_hull_meV_per_atom": 0, "magnetic_order": "antiferromagnetic"}, "notes_on_the_results": {"notes": ["Those differ slightly, which adds to the error of any difference between the runs, and can by itself fail a check.", "Another cut of this face gives 2.36 J/m², as the mean of its two sides.", "Another cut of this face gives 2.43 J/m², as the mean of its two sides.", "The remaining notes are on the crystal's structure and ground state.", "DFT often gives a metal weak moments that the real one lacks, so this one's may not be real."]}, "run_times": {"this_property": ["The learned potential PET-OMat, first guess at the structure, which DFT may not use (8 atoms): 10 s on 4 vCPUs (AMD EPYC).", "The learned potential PET-OMat, screening and relaxations of candidate slabs, 3 runs (at most 96 atoms): from 44 s (1 face) to 2.2 min (12 faces) on 16 vCPUs (AMD EPYC), summing to 4.0 min.", "r²SCAN relaxation in a fixed cell, 5 runs (spin-polarised, cell with vacuum): from 2.2 min (24 atoms, 64 k-points, 5 steps) to 13 min (48 atoms, 36 k-points, 5 steps) on 16 vCPUs, summing to 35 min.", "r²SCAN single point, 12 runs (spin-polarised): from 20 s (8 atoms, 1,573 k-points) to 16 min (24 atoms, 88 k-points, cell with vacuum) on 16 vCPUs, summing to 54 min.", "r²SCAN relaxation in a fixed cell (24 atoms, 48 k-points, spin-polarised, cell with vacuum, 5 steps): 13 min on 16 vCPUs (AMD EPYC).", "r²SCAN relaxation in a fixed cell (48 atoms, 24 k-points, spin-polarised, cell with vacuum, 6 steps): 4.9 h on 32 vCPUs (Intel Xeon).", "r²SCAN relaxation in a fixed cell, with its SCF unconverged (48 atoms, 24 k-points, spin-polarised, cell with vacuum): 51 min on 16 vCPUs (Intel Xeon).", "Together these used 198 vCPU-hours.", "These runs were for 7 cuts of its faces together."]}}